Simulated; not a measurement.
{"property": "hyperfine couplings of a paramagnetic defect, as ESR and ENDOR would see them", "host": "zinc-blende InP", "formula": "InP", "defect": "a vacancy of In", "symbol": "v_In", "charge": -2, "spin_S": "1/2", "method": "Every coupling is calculated by DFT, and not measured, in the plane-wave PAW program VASP 6.6.1 (a patched build), with the tensors as in Szász, Hornos, Marsman and Gali (Phys. Rev. B 88, 075202). Each is under its method's name: the screened hybrid HSE06; DD-PBE0, an unscreened hybrid with a share of 1/ε∞ = 0.103 of exact exchange (with ε∞ from r²SCAN in our DFT code); the meta-GGA r²SCAN; or the GGA PBEsol. With less exact exchange a trapped carrier tends to spread further. The cell has 216 sites, on r²SCAN's lattice from our DFT code, with one mean-value k-point, a cutoff of 280 eV and the PAW files In and P_GW. The starting structure and the spin came from an earlier search over sites, shapes and spins, in r²SCAN and HSE06 in our DFT code. HSE06 relaxed it at that spin, aiming at forces under 0.05 eV/Å. Each method was then made self-consistent at that one structure and spin, from HSE06's orbitals. To show the one k-point's error, which is probably smaller in the hybrids, PBEsol was also run on a 2×2×2 Monkhorst–Pack mesh. It leaves out the frozen core's polarisation at In and P. No quadrupole coupling is given for In, as the field gradient there depends too much on the PAW file or on spin–orbit coupling. The calculation is scalar-relativistic, with no spin–orbit coupling, and so has no g shift and no orbital term. It has no vibrations either. Nuclear spins, moments and abundances are from EasySpin's table, after Stone (IAEA INDC(NDS)-0658 and 0650).", "lab_check": "For nuclei other than transition-metal guests' own, the method passed its check against 73 measured couplings of 45 centres: HSE06's median error in a coupling's size was 7%, with 65 within 30%. DD-PBE0's was 7%, r²SCAN's 10% and PBEsol's 19%. HSE06's median error in 16 measured quadrupole couplings' sizes was 8%, and 58 of 71 centres had the point group of their source's model. Signs weren't checked, and many of the measured values were read from abstracts or from others' tables. Another 8 measured centres have no finished calculation.", "known_error": "In tests in HSE06 on a few centres, the largest coupling of the atom with the most spin changed by up to 7% in a cell twice as large (5 centres, in SiC, AlN, Si₃N₄ and HfO₂), by up to 3% with a higher cutoff and finer grids (9 centres), and by under 1% when relaxed further (10). In the first two of those tests, weaker couplings changed by up to 11% and 6%. All of those were at the Γ point. For five more centres in smaller cells of InGaZnO₄, In₂O₃ and ZnO, three of them at a mean-value point, the higher cutoff and finer grids changed none by over 4%. In narrower gaps the spin reaches further, and the errors are larger: for Se⁺ in Si, in PBEsol, 512 sites on a mesh changed the nearest Si's coupling by about 20%, and a weaker one by over a factor of two. Each PAW file was tested on a few small radicals or free ions, against all-electron X2C in PySCF in the same functional, with the coupling's operator by our own code. Each isotope below has VASP's error in a for the worst test with s-like spin, and for the worst with pure p or d spin, whose a comes from polarisation alone, where there was such a test. Those errors are percentages of the all-electron HSE06 value, and a positive one lies on the side away from zero. With p or d spin, much of r²SCAN's and PBEsol's difference from HSE06 in a is this error in the core's treatment, so b and the atoms' spins compare the functionals more fairly. The field gradients weren't tested in that way. Quadrupole couplings of B, Zn, Ga, Ge and In may be somewhat off. Searching 61 defects again, with three times the random moves, found a lower state at 7 of their 183 stable charges (4%).", "definitions": "Couplings are for H = S·A·I, with the state's whole spin S, and include the sign of the isotope's magnetic moment. The isotropic part a is the contact term. The axial part b is half of the dipolar principal value of largest size, so an axial tensor has a + 2b along its axis and a − b across it. At g = 2, 28.0 MHz splits a line by 1 mT. Vzz is the electric field gradient's principal value of largest size, and η is |Vxx − Vyy|/|Vzz|. In the methods other than HSE06, b and Vzz are from the principal values whose axes lie nearest to HSE06's. An atom's spin is the net spin, in electrons, of all the space that is nearer to it than to any other atom, so a vacancy's is shared among its neighbours. The parts by angular momentum are those within its PAW sphere, which misses much of a diffuse orbital and can take in some of a neighbour's. Places are in Å from the defect's middle. They and the axes are in the Cartesian frame of the primitive cell below. A small v is a vacancy.", "structure_in_HSE06": {"in_words": "A 4-fold site of In is empty.", "atoms_as_element_x_y_z_spin": ["P -1.32 1.29 -1.29 0.02", "P 1.29 -1.33 -1.29 0.02", "P 1.29 1.29 1.33 0.02", "P -1.54 -1.54 1.54 0.75"]}, "spin_on_all_atoms_by_element": {"HSE06": {"In": 0.04, "P": 0.96}, "DD-PBE0": {"In": 0.05, "P": 0.95}, "r²SCAN": {"In": 0.04, "P": 0.96}, "PBEsol": {"In": 0.07, "P": 0.93}, "PBEsol on the mesh": {"In": 0.07, "P": 0.93}}, "isotopes": {"³¹P": {"I": "1/2", "γ/2π_MHz/T": 17.251, "natural_abundance_percent": 100.0, "tests_on_radicals": {"with s-like spin": {"all_electron_a_in_HSE06_MHz": 1159, "VASP's_error_percent": {"HSE06": 2, "r²SCAN": -4, "PBEsol": 3}}, "with pure p spin": {"all_electron_a_in_HSE06_MHz": 131, "VASP's_error_percent": {"HSE06": 14, "r²SCAN": -21, "PBEsol": 31}}, "VASP's_error_in_b_in_HSE06_percent": -1}}, "¹¹⁵In": {"I": "9/2", "γ/2π_MHz/T": 9.386, "Q_barn": 0.77, "natural_abundance_percent": 95.71, "tests_on_radicals": {"with s-like spin": {"all_electron_a_in_HSE06_MHz": 3007, "VASP's_error_percent": {"HSE06": -1, "r²SCAN": 1, "PBEsol": 4}}, "with pure p spin": {"all_electron_a_in_HSE06_MHz": -489, "VASP's_error_percent": {"HSE06": 8, "r²SCAN": 53, "PBEsol": 2}}, "VASP's_error_in_b_in_HSE06_percent": 2}}}, "about_the_shells": "No symmetry was imposed on the runs. The approximate point group has those of the crystal's operations that keep the nearby atoms within 0.07 Å (0.2 Å in a flexible network, if its bonds match), and the main spins and their couplings within 15%, in HSE06 or on a mesh if one was run. Spins and tensors are averaged over it, since the supercell and its k-point often have less symmetry than the defect. Where they split like nuclei by more than that, the group found is too low. A shell is the nuclei of one element that lie about as far from the defect's middle and whose principal values match within about 5% of the largest, by symmetry or by chance. Its values are their mean, and its place, neighbours and axis are those of one of them. Only the defect's own atoms, those with the most spin and the most strongly coupled are given, and none that lies nearly as close to the defect's image in the next cell. The values are for one frozen structure, whose spin can be gathered on fewer atoms than ESR finds. A real centre that hops or tunnels between like distortions shows their average, and one on another of the host's sites may differ.", "approximate_point_group": "C3v", "shells": [{"nucleus": "³¹P", "count": 1, "role": "the one with the most spin in HSE06", "place_Å": "-1.54 -1.54 1.54", "neighbours": "3 In at 2.56 Å", "spin_on_each_atom": {"HSE06": 0.751, "DD-PBE0": 0.682, "r²SCAN": 0.705, "PBEsol": 0.564, "PBEsol on the mesh": 0.579}, "spin_in_its_sphere_in_HSE06": {"s": 0.022, "p": 0.373, "d": -0.001}, "isotropic_a_MHz": {"HSE06": 319, "DD-PBE0": 258, "r²SCAN": 404, "PBEsol": 253, "PBEsol on the mesh": 260}, "axial_b_MHz": {"HSE06": 238, "DD-PBE0": 218, "r²SCAN": 222, "PBEsol": 179, "PBEsol on the mesh": 184}, "principal_values_in_HSE06_MHz": [794, 81.4, 81.4], "axis_of_b_in_HSE06": "-0.58 -0.58 0.58"}, {"nucleus": "¹¹⁵In", "count": 3, "place_Å": "-2.94 -2.95 -0.07", "from_the_nearest_atom_with_the_most_spin_Å": 2.56, "neighbours": "4 P at 2.55 to 2.58 Å", "spin_on_each_atom": {"HSE06": 0.005, "DD-PBE0": 0.006, "r²SCAN": 0.002, "PBEsol": 0.007, "PBEsol on the mesh": 0.007}, "spin_in_its_sphere_in_HSE06": {"s": -0.004, "p": -0.004, "d": 0.009}, "isotropic_a_MHz": {"HSE06": -94.0, "DD-PBE0": -83.2, "r²SCAN": -81.4, "PBEsol": -64.4, "PBEsol on the mesh": -64.7}, "axial_b_MHz": {"HSE06": -2.53, "DD-PBE0": -2.06, "r²SCAN": -1.83, "PBEsol": -1.44, "PBEsol on the mesh": -1.45}, "principal_values_in_HSE06_MHz": [-99.0, -93.5, -89.4]}, {"nucleus": "³¹P", "count": 3, "place_Å": "-1.46 -4.42 4.42", "from_the_nearest_atom_with_the_most_spin_Å": 4.08, "neighbours": "4 In at 2.56 to 2.58 Å", "spin_on_each_atom": {"HSE06": 0.039, "DD-PBE0": 0.043, "r²SCAN": 0.042, "PBEsol": 0.045, "PBEsol on the mesh": 0.045}, "spin_in_its_sphere_in_HSE06": {"s": 0.002, "p": 0.022}, "isotropic_a_MHz": {"HSE06": 35.0, "DD-PBE0": 30.3, "r²SCAN": 40.3, "PBEsol": 31.3, "PBEsol on the mesh": 34.0}, "axial_b_MHz": {"HSE06": 14.7, "DD-PBE0": 15.9, "r²SCAN": 15.5, "PBEsol": 16.4, "PBEsol on the mesh": 16.2}, "principal_values_in_HSE06_MHz": [64.4, 20.7, 20.1], "axis_of_b_in_HSE06": "-0.34 -0.66 0.66"}, {"nucleus": "³¹P", "count": 3, "place_Å": "1.29 -1.33 -1.29", "from_the_nearest_atom_with_the_most_spin_Å": 4.0, "neighbours": "3 In at 2.51 to 2.53 Å", "spin_on_each_atom": {"HSE06": 0.017, "DD-PBE0": 0.022, "r²SCAN": 0.021, "PBEsol": 0.029, "PBEsol on the mesh": 0.027}, "spin_in_its_sphere_in_HSE06": {"s": 0.002, "p": 0.008}, "isotropic_a_MHz": {"HSE06": 41.2, "DD-PBE0": 40.6, "r²SCAN": 48.2, "PBEsol": 40.5, "PBEsol on the mesh": 41.1}, "axial_b_MHz": {"HSE06": 5.08, "DD-PBE0": 6.72, "r²SCAN": 6.43, "PBEsol": 8.68, "PBEsol on the mesh": 8.14}, "principal_values_in_HSE06_MHz": [51.4, 36.3, 36.0], "axis_of_b_in_HSE06": "-0.70 0.17 0.70"}, {"nucleus": "¹¹⁵In", "count": 3, "place_Å": "2.84 2.85 0.09", "from_the_nearest_atom_with_the_most_spin_Å": 6.37, "neighbours": "4 P at 2.53 to 2.60 Å", "spin_on_each_atom": {"HSE06": 0.005, "DD-PBE0": 0.006, "r²SCAN": 0.006, "PBEsol": 0.007, "PBEsol on the mesh": 0.007}, "spin_in_its_sphere_in_HSE06": {"s": 0.001, "p": 0.005}, "isotropic_a_MHz": {"HSE06": 28.4, "DD-PBE0": 27.6, "r²SCAN": 30.8, "PBEsol": 26.5, "PBEsol on the mesh": 34.1}, "axial_b_MHz": {"HSE06": 2.96, "DD-PBE0": 3.58, "r²SCAN": 3.69, "PBEsol": 4.32, "PBEsol on the mesh": 4.12}, "principal_values_in_HSE06_MHz": [34.4, 25.6, 25.3], "axis_of_b_in_HSE06": "-0.54 -0.54 0.65"}, {"nucleus": "¹¹⁵In", "count": 3, "place_Å": "-2.94 -5.90 2.94", "from_the_nearest_atom_with_the_most_spin_Å": 4.79, "neighbours": "4 P at 2.56 Å", "spin_on_each_atom": {"HSE06": -0.001, "DD-PBE0": -0.001, "r²SCAN": -0.001, "PBEsol": -0.001, "PBEsol on the mesh": -0.001}, "spin_in_its_sphere_in_HSE06": {"s": -0.001, "p": -0.002, "d": 0.001}, "isotropic_a_MHz": {"HSE06": -13.2, "DD-PBE0": -13.5, "r²SCAN": -14.6, "PBEsol": -14.1, "PBEsol on the mesh": -13.9}, "axial_b_MHz": {"HSE06": -0.35, "DD-PBE0": -0.34, "r²SCAN": -0.54, "PBEsol": -0.33, "PBEsol on the mesh": -0.33}, "principal_values_in_HSE06_MHz": [-13.9, -12.9, -12.7], "axis_of_b_in_HSE06": "0.71 0.00 0.71"}, {"nucleus": "¹¹⁵In", "count": 3, "place_Å": "-5.90 -5.90 0.00", "from_the_nearest_atom_with_the_most_spin_Å": 6.36, "neighbours": "4 P at 2.56 Å", "spin_on_each_atom": {"HSE06": 0.005, "DD-PBE0": 0.005, "r²SCAN": 0.005, "PBEsol": 0.006, "PBEsol on the mesh": 0.006}, "spin_in_its_sphere_in_HSE06": {"p": 0.005, "d": 0.001}, "isotropic_a_MHz": {"PBEsol": 6.42, "PBEsol on the mesh": 10.6}, "axial_b_MHz": {"HSE06": 3.33, "DD-PBE0": 3.45, "r²SCAN": 3.4, "PBEsol": 3.36, "PBEsol on the mesh": 3.47}, "principal_values_in_HSE06_MHz": [13.7, 3.97, 3.43], "axis_of_b_in_HSE06": "0.54 0.54 0.65"}, {"nucleus": "¹¹⁵In", "count": 6, "place_Å": "2.88 -2.86 -0.10", "from_the_nearest_atom_with_the_most_spin_Å": 4.9, "neighbours": "4 P at 2.51 to 2.59 Å", "spin_on_each_atom": {"HSE06": 0.0, "DD-PBE0": 0.0, "r²SCAN": 0.0, "PBEsol": 0.0, "PBEsol on the mesh": 0.0}, "isotropic_a_MHz": {"HSE06": -7.51, "DD-PBE0": -8.05, "r²SCAN": -9.64, "PBEsol": -8.64, "PBEsol on the mesh": -8.19}, "axial_b_MHz": {"HSE06": 0.2, "DD-PBE0": 0.18, "r²SCAN": 0.24, "PBEsol": 0.17, "PBEsol on the mesh": 0.16}, "principal_values_in_HSE06_MHz": [-7.89, -7.52, -7.11]}], "agreement_between_methods": {"about": "Each is against HSE06. The overlap is 1 − Σ|s − s′|/Σ(|s| + |s′|) over all atoms, and is 1 where their spins are the same. The counts and the mean are over the shells above that have a principal value of 5 MHz or more in HSE06, and the mean is of the changes' sizes, in the principal value whose axis lies nearest to that of HSE06's largest.", "DD-PBE0": {"overlap_of_the_atoms'_spins": 0.93, "shells_with_the_same_sign_of_a": "8 of 8", "same_strongest_shell": true, "mean_change_in_the_largest_principal_value_percent": 7}, "r²SCAN": {"overlap_of_the_atoms'_spins": 0.95, "shells_with_the_same_sign_of_a": "8 of 8", "same_strongest_shell": true, "mean_change_in_the_largest_principal_value_percent": 15}, "PBEsol": {"overlap_of_the_atoms'_spins": 0.82, "shells_with_the_same_sign_of_a": "8 of 8", "same_strongest_shell": true, "mean_change_in_the_largest_principal_value_percent": 12}}, "host_crystal": {"space_group": "F-43m", "primitive_cell_Å": ["2.9534 -2.9534 0.0000", "-2.9534 0.0000 -2.9533", "2.9534 2.9534 0.0000"], "supercell_matrix": [[-3, -6, -3], [-3, 0, 3], [-3, 0, -3]], "nearest_image_Å": 17.7}, "run_times": ["a rough start in PBEsol or PBEsol+U, an HSE06 relaxation, and the couplings in HSE06 and then in the three other methods, and in PBEsol on a mesh, in VASP (215 atoms): 11,804 s on 32 vCPUs (AMD EPYC)."]}